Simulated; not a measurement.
{"formula": "Rb2KCuF6", "space_group": "Fm-3m", "property": "relaxed structure and formation energy", "method": {"name": "r²SCAN", "program": "dft", "known_error": "On oxides and halides in our tests, it missed measured formation enthalpies by 0.07 eV per atom and volumes by 1% on average. Its competing phases and elements may have used any of our builds. Put on one zero, their energies agreed within 0.13 meV per atom in nine of ten, but about one magnetic run in fifty ended in another state."}, "notes": ["A learned potential took the relaxation's first steps, and DFT finished it. No distortion of lower symmetry was looked for, except any that an order of spins or orbitals brings, so the crystal may be unstable against one.", "The hull is built from a list of measured and predicted phases of these elements, in the same method. Most of those were relaxed by a learned potential and then loosely by DFT, which in a few left the potential's cell as it was.", "In our tests the cohesive energies of 22 transition metals missed by 0.4 eV per atom on average, and a compound carries its elements' errors in proportion.", "The formation energy is relative to bcc Rb, bcc K, fcc Cu and F₂ molecules.", "Our list of phases has no other structure of this formula, so none was compared.", "The relaxed crystal is itself among the listed phases, one from the Materials Project.", "Its gap is called direct or indirect in the zone of the magnetic cell, which is twice as large as the crystal's primitive cell and folds its bands.", "r²SCAN can choose the wrong magnetic order, or give one to a crystal that really has none."], "caution": "Some of these results are doubtful; see the notes after them.", "values": {"formation_energy_eV_per_atom": -2.579, "energy_above_hull_meV_per_atom": 0, "cohesive_energy_eV_per_atom": 3.73, "band_gap_eV": 2.34, "gap_is_direct": true, "least_direct_gap_eV": 2.34, "density_g_per_cm3": 3.84, "volume_Å3_per_atom": 16.77, "magnetic_order": "antiferromagnetic", "kind_of_order_is_decided_in_this_method": true, "net_moment_μB_per_formula_unit": 0.0, "dimensions_of_bonding": 3, "is_polar": false, "nearest_neighbours_Å": {"Cu–F": 1.89, "K–F": 2.49, "Rb–F": 3.11}, "neighbours": {"Rb": "12 F at 3.11 Å [RbF₁₂ cuboctahedron]", "K": "6 F at 2.49 Å [KF₆ octahedron]", "Cu": "6 F at 1.89 Å [CuF₆ octahedron]", "F": "1 Cu at 1.89 Å, 1 K at 2.49 Å and 4 Rb at 3.11 Å"}, "shortest_distances_of_other_pairs_Å": {"Rb–K": 3.79, "Rb–Cu": 3.79}, "lowest_mixture_of_other_formulas": [{"formula": "Rb3CuF6", "space_group": "I4/m", "share_of_atoms": 0.667, "formation_energy_eV_per_atom": -2.548, "structure_is_from": "Alexandria"}, {"formula": "K3CuF6", "space_group": "P2_1/c", "share_of_atoms": 0.333, "formation_energy_eV_per_atom": -2.57, "structure_is_from": "Alexandria"}], "energy_above_that_mixture_meV_per_atom": -24}, "structure": {"cell": {"a": 8.754}, "sites": [["Rb", "8c", 0.25, 0.25, 0.25], ["K", "4a", 0, 0, 0], ["Cu", "4b", 0.5, 0.5, 0.5], ["F", "24e", 0.2841, 0, 0]], "relaxed_in": "r²SCAN", "before_relaxation": {"source": "a calculated one from the Materials Project", "space_group": "Fm-3m", "cell": {"a": 8.909}, "sites": [["Rb", "8c", 0.25, 0.25, 0.25], ["K", "4a", 0, 0, 0], ["Cu", "4b", 0.5, 0.5, 0.5], ["F", "24e", 0.2834, 0, 0]]}}, "notes_on_the_results": {"notes": ["Without a U, the gap in r²SCAN of a compound with moments on an open d shell can be several times too narrow."]}, "run_times": {"relaxation_and_ground_state": ["r²SCAN single point, 6 runs: from 6 s (10 atoms, 4×4×4 k-mesh, light settings) to 17 s (20 atoms, 32 k-points, spin-polarised, light settings) on 4 vCPUs (Intel Xeon), summing to 68 s.", "r²SCAN single point (20 atoms, 108 k-points, spin-polarised): 10 s on 16 vCPUs (Intel Xeon).", "r²SCAN relaxation (10 atoms, 4×4×4 k-mesh, spin-polarised, 4 steps): 13 s on 4 vCPUs (Intel Xeon).", "r²SCAN single point with band energies, 2 runs (20 atoms, 108 k-points, spin-polarised): 17 s (bands at 31 k-points) and 29 s (bands at 41 k-points) on 16 vCPUs (Intel Xeon).", "Together these used 20 vCPU-minutes."]}}